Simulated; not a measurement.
{"formula": "AcMnGeO5", "space_group": "C2/c", "property": "effective masses", "method": {"name": "r²SCAN+U without spin–orbit coupling or phonons, as the bare bands' conductivity masses, averaged over each edge's carriers at 300 K", "program": "The DFT code and BoltzTraP2 26.3.1"}, "notes": ["A carrier's mass is the harmonic mean over directions.", "The distance to the next band is the least at one k-point, among the states within 0.1 eV of the edge.", "The moments are held in their order, which a real crystal may have lost at 300 K. Another order, even of nearly the same energy, can halve or double a heavy mass.", "These masses can depend strongly on the U, and with the same U two codes differed by a quarter in one of our tests. Real carriers in such a crystal may hop as small polarons, which are left out.", "The remaining notes are on the crystal's structure and ground state.", "In our tests on oxides, the gap in r²SCAN with a U missed measured ones by 0.5 eV on average, and was about as often too wide as too narrow.", "r²SCAN+U can choose the wrong magnetic order, or give one to a crystal that really has none."], "caution": "Some of these results are doubtful; see the notes after them.", "values": {"electron_mass_mₑ": 1.6, "electron_masses_by_direction_mₑ": {"at 2° from c": 0.82, "along b": 2.8, "at 2° from the normal to the bc plane": 3.7}, "electron_density_of_states_mass_mₑ": 1.7, "effective_density_of_conduction_states_at_300_K_per_cm3": 5.7e+19, "distance_to_the_next_conduction_band_of_its_spin_eV": 0.05, "hole_mass_mₑ": 4.1, "hole_masses_by_direction_mₑ": {"at 16° from [10−1]": 2.5, "along b": 6.1, "at 16° from [101]": 6.5}, "hole_density_of_states_mass_mₑ": 5.6, "effective_density_of_valence_states_at_300_K_per_cm3": 3.3e+20, "distance_to_the_next_valence_band_of_its_spin_eV": 0.0}, "structure": {"cell": {"a": 7.002, "b": 9.241, "c": 6.934, "beta": 108.46}, "sites": [["Mn", "4a", 0, 0, 0], ["Ac", "4e", 0, 0.3423, 0.25], ["Ge", "4e", 0, 0.6996, 0.25], ["O", "4e", 0, 0.071, 0.25], ["O", "8f", 0.1149, 0.1907, 0.6096], ["O", "8f", 0.1599, 0.4136, 0.9353]], "relaxed_in": "r²SCAN+U (U = 1.7 eV on Mn)", "starting_structure": "a guess, made by putting other elements into another crystal's structure, and relaxing or resizing it with learned potentials"}, "ground_state": {"method": "r²SCAN+U", "program": "dft", "energy_above_hull_meV_per_atom": 0, "magnetic_order": "antiferromagnetic"}, "notes_on_the_results": {"notes": ["The magnetic cell is twice as large as the crystal's primitive cell. That folds the bands, so the next band can be the same one, brought from another wavevector.", "The remaining notes are on the crystal's structure and ground state.", "The crystal's relaxation began in space group P-1 with 16 atoms in the primitive cell, and ended within 0.03 Å of the higher symmetry of space group C2/c."], "on_the_method": {"known_error": "We have no test on magnets or on bands as narrow as its holes', whose masses depend strongly on the functional and the U, and whose real carriers often hop as small polarons."}}, "run_times": {"this_property": ["r²SCAN+U single point with band energies, 5 runs (32 atoms, 96 k-points, spin-polarised): from 1.7 min (bands at 44 k-points) to 7.2 min (bands at 320 k-points) on 16 vCPUs (Intel Xeon), summing to 23 min.", "BoltzTraP2, band interpolation and Boltzmann transport (32 atoms, 16 bands, 545 irreducible k-points): 8 s on 4 vCPUs (Intel Xeon).", "Together these used 6.1 vCPU-hours."]}}